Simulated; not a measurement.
{"formula": "Ca3Ni7Al2", "space_group": "R-3m", "property": "orbital make-up of the electronic states", "method": {"name": "r²SCAN, with Löwdin's projections of the states", "program": "our DFT code", "known_error": "In our tests on 61 crystals, our DFT code and VASP agreed within 0.05 eV on a centre and 1 point on a share nine times in ten, but another choice of orbitals often changes a share by 10 to 60% of itself, and typically moves a centre by 0.1 eV, or by 0.3 for an early metal's d and 0.7 for a metal's p."}, "notes": ["Our DFT code projects the states on free atoms' orbitals, made orthogonal by Löwdin's method, and our own script averages over energy, so counts and shares are approximate.", "A shell's centre is the mean energy of the middle 80% of its filled states, over all its element's atoms, and its marks are the means around their 10% and 90% points. Its count includes its share of the bonds, so a formally empty shell has one too.", "Energies are from the Fermi level, and states are counted down to −12 eV, or −17 for Al 3p. A shell may have gaps between its marks, so its centre is a mean and needn't be a level. Weight in a distant band can pull a mark far out, and the centre too.", "Densities of states are of both spins, and are converged to about 5%, except beside narrow peaks and in dips. Those at the Fermi level are averaged over about 0.1 eV, so beside a steep edge they take in its tail.", "The rest of the states lies in shells that aren't named, such as most elements' outer s, or in no orbital, as between the atoms. Most metals' empty p shells aren't projected on, so their neighbours' counts and shares take in part of that weight.", "The empty d shell of Ca is projected on for the shares, and not for the counts.", "The d shell of Ca is wide enough to take in part of the neighbours' states, so its weight at the Fermi level can be too high."], "values": {"filled_shells": {"Ni 3d": {"electrons_per_atom": 9.0, "centre_eV": -1.73, "lower_mark_eV": -3.0, "upper_mark_eV": -0.7}, "Al 3p": {"electrons_per_atom": 2.5, "centre_eV": -3.5, "lower_mark_eV": -6.3, "upper_mark_eV": -0.9}}, "states_at_the_fermi_level_per_eV_per_atom": 0.65, "mean_states_per_eV_per_atom_in_ranges_from_the_fermi_level": {"−1.5 to 0 eV": 1.63, "−0.3 to 0 eV": 0.8, "0 to 0.3 eV": 0.47, "0 to 1.5 eV": 0.48}, "shares_at_the_fermi_level_percent": {"Ni 3d": 60, "Al 3p": 12, "Ca 3d": 10, "the rest": 17}, "states_at_the_fermi_level_per_eV_per_atom_of_its_element": {"Ca 3d": 0.27, "Ni 3d": 0.67, "Al 3p": 0.48}}, "structure": {"cell": {"a": 5.165, "c": 23.369}, "sites": [["Ca", "3a", 0, 0, 0], ["Ca", "6c", 0, 0, 0.1404], ["Ni", "3b", 0, 0, 0.5], ["Ni", "18h", 0.1625, 0.8375, 0.4142], ["Al", "6c", 0, 0, 0.3317]], "relaxed_in": "r²SCAN", "starting_structure": "a calculated one from the Alexandria database"}, "ground_state": {"method": "r²SCAN", "program": "our DFT code", "energy_above_hull_meV_per_atom": 20, "magnetic_order": "none"}, "notes_on_the_results": {"notes": ["Within 1.5 eV of the Fermi level the density of states, per eV and atom and averaged over about 0.1 eV, is highest (3.04) at −1.00 eV. It stays above half of that from −2.48 to −0.78 eV, which reaches beyond those 1.5 eV. Within 1.5 eV of the Fermi level it is lowest (0.41) at +0.25 eV."]}, "run_times": {"this_property": ["Our DFT code, r²SCAN single point with density of states, 2 runs (12 atoms, 8×8×8 k-mesh, 15×15×15 k-mesh for the density of states): 35 to 36 s each on 16 vCPUs (AMD EPYC).", "Of these, the runs added for the analysis of the shells (methods run: r²SCAN) used 9.6 vCPU-minutes.", "Of these, the runs added for the analysis of the Fermi level (methods run: r²SCAN) used 9.3 vCPU-minutes.", "A calculation may also rest on runs that weren't added for it."]}}